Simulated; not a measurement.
{"formula": "ZnAl6", "space_group": "Cmcm", "property": "orbital make-up of the electronic states", "method": {"name": "r²SCAN, with Löwdin's projections of the states", "program": "our DFT code", "known_error": "In our tests on 61 crystals, our DFT code and VASP agreed within 0.05 eV on a centre and 1 point on a share nine times in ten, but another choice of orbitals often changes a share by 10 to 60% of itself, and typically moves a centre by 0.1 eV, or by 0.3 for an early metal's d and 0.7 for a metal's p."}, "notes": ["Our DFT code projects the states on free atoms' orbitals, made orthogonal by Löwdin's method, and our own script averages over energy, so counts and shares are approximate.", "A shell's centre is the mean energy of the middle 80% of its filled states, over all its element's atoms, and its marks are the means around their 10% and 90% points. Its count includes its share of the bonds, so a formally empty shell has one too.", "In our tests against measurement (in arXiv:1505.05245 and arXiv:2007.11150), r²SCAN put the d states of Zn and Cd 1.6 to 3.2 eV too high.", "Energies are from the Fermi level, and states are counted down to −17 eV. A shell may have gaps between its marks, so its centre is a mean and needn't be a level. Weight in a distant band can pull a mark far out, and the centre too.", "Densities of states are of both spins, and are converged to about 5%, except beside narrow peaks and in dips. Those at the Fermi level are averaged over about 0.1 eV, so beside a steep edge they take in its tail.", "The rest of the states lies in shells that aren't named, such as most elements' outer s, or in no orbital, as between the atoms. Most metals' empty p shells aren't projected on, so their neighbours' counts and shares take in part of that weight."], "structure": {"cell": {"a": 7.808, "b": 6.14, "c": 9.602}, "sites": [["Zn", "4c", 0, 0.0009, 0.25], ["Al", "8e", 0.1889, 0, 0], ["Al", "8f", 0, 0.356, 0.6056], ["Al", "8g", 0.1934, 0.3268, 0.25]], "relaxed_in": "r²SCAN", "starting_structure": "a calculated one from the Open Quantum Materials Database"}, "values": {"filled_shells": {"Zn 3d": {"electrons_per_atom": 9.9, "centre_eV": -8.37, "lower_mark_eV": -8.6, "upper_mark_eV": -7.9}, "Al 3p": {"electrons_per_atom": 2.2, "centre_eV": -4.42, "lower_mark_eV": -9.0, "upper_mark_eV": -0.9}}, "states_at_the_fermi_level_per_eV_per_atom": 0.35, "mean_states_per_eV_per_atom_in_ranges_from_the_fermi_level": {"−1.5 to 0 eV": 0.35, "−0.3 to 0 eV": 0.34, "0 to 0.3 eV": 0.36, "0 to 1.5 eV": 0.39}, "shares_at_the_fermi_level_percent": {"Al 3p": 60, "Zn 3d": 1, "the rest": 39}, "states_at_the_fermi_level_per_eV_per_atom_of_its_element": {"Zn 3d": 0.018, "Al 3p": 0.24}}, "ground_state": {"method": "r²SCAN", "program": "our DFT code", "energy_above_hull_meV_per_atom": 107, "magnetic_order": "none"}, "notes_on_the_results": {"notes": ["Within 1.5 eV of the Fermi level the density of states, per eV and atom and averaged over about 0.1 eV, is highest (0.42) at +0.45 eV. Within 1.5 eV of the Fermi level it is lowest (0.32) at −1.35 eV."]}, "run_times": {"this_property": ["Our DFT code, r²SCAN single point with density of states (14 atoms, 256 k-points, 1,372-point k-mesh for the density of states): 21 s on 16 vCPUs (AMD EPYC)."]}}